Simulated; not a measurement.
{"formula": "Cu5O2(PO4)2", "space_group": "P-1", "property": "electric field gradients and quadrupole couplings", "method": {"name": "r²SCAN", "program": "dft", "known_error": "In our tests on 74 crystals, none a known magnet or with a U, 83 quadrupole couplings lay typically 10% from the measured ones, but small ones can be far off, and in four salts with nearly degenerate d orbitals Fe's Mössbauer splittings were mostly 1.6 to 3 times too large."}, "notes": ["The gradients are for atoms at rest. Vzz is the tensor's principal value of largest size. A coupling is the size of eQVzz/h, for the isotope's tabulated quadrupole moment Q (Stone, IAEA, INDC(NDS)-0833, 2021). A site's number counts its element's sites in the structure's order.", "The gradients are those of the magnetic state, whose order, uneven filling of the orbitals or slight distortion can give a site a gradient or an asymmetry that the structure's symmetry forbids. Where it makes a site's atoms differ, the largest is given. An NQR line leaves out the hyperfine field of that order, which would split it.", "The remaining notes are on the crystal's structure and ground state.", "r²SCAN can choose the wrong magnetic order, or give one to a crystal that really has none."], "caution": "Some of these results are doubtful; see the notes after them.", "values": {"sites": {"Cu1": {"Vzz_1e21_V_per_m2": -5.97, "asymmetry": 0.41, "Vzz_axis": "at 81° to its shortest bond (to O)", "isotope": "63Cu", "quadrupole_coupling_size_MHz": 31.8, "highest_NQR_line_MHz": 16.3}, "Cu2": {"Vzz_1e21_V_per_m2": -13.0, "asymmetry": 0.39, "Vzz_axis": "at 73° to its shortest bond (to O)", "isotope": "63Cu", "quadrupole_coupling_size_MHz": 69.1, "highest_NQR_line_MHz": 35.4}, "Cu3": {"Vzz_1e21_V_per_m2": -10.8, "asymmetry": 0.8, "Vzz_axis": "at 88° to its shortest bond (to O)", "isotope": "63Cu", "quadrupole_coupling_size_MHz": 57.6, "highest_NQR_line_MHz": 31.7}, "P": {"Vzz_1e21_V_per_m2": -2.42, "asymmetry": 0.95}, "O1": {"Vzz_1e21_V_per_m2": 3.48, "asymmetry": 0.74, "isotope": "17O", "quadrupole_coupling_size_MHz": 2.16, "highest_NQR_line_MHz": 0.595}, "O2": {"Vzz_1e21_V_per_m2": -9.03, "asymmetry": 0.91, "isotope": "17O", "quadrupole_coupling_size_MHz": 5.59, "highest_NQR_line_MHz": 1.5}, "O3": {"Vzz_1e21_V_per_m2": 9.17, "asymmetry": 0.57, "isotope": "17O", "quadrupole_coupling_size_MHz": 5.68, "highest_NQR_line_MHz": 1.61}, "O4": {"Vzz_1e21_V_per_m2": -7.38, "asymmetry": 0.98, "isotope": "17O", "quadrupole_coupling_size_MHz": 4.57, "highest_NQR_line_MHz": 1.21}, "O5": {"Vzz_1e21_V_per_m2": 8.71, "asymmetry": 0.77, "isotope": "17O", "quadrupole_coupling_size_MHz": 5.39, "highest_NQR_line_MHz": 1.48}}}, "structure": {"cell": {"a": 5.242, "b": 5.263, "c": 7.628, "alpha": 82.73, "beta": 89.67, "gamma": 68.25}, "sites": [["Cu", "1a", 0, 0, 0], ["Cu", "2i", 0.1182, 0.7497, 0.6381], ["Cu", "2i", 0.2845, 0.3824, 0.0545], ["P", "2i", 0.4505, 0.844, 0.2893], ["O", "2i", 0.0475, 0.6829, 0.8848], ["O", "2i", 0.1889, 0.8989, 0.3988], ["O", "2i", 0.3032, 0.3765, 0.6112], ["O", "2i", 0.3782, 0.7524, 0.1128], ["O", "2i", 0.4929, 0.8901, 0.7599]], "relaxed_in": "r²SCAN", "starting_structure": "a measured one from the Crystallography Open Database"}, "ground_state": {"method": "r²SCAN", "program": "dft", "energy_above_hull_meV_per_atom": 6, "magnetic_order": "antiferromagnetic"}, "notes_on_the_results": {"notes": ["By Löwdin's projections, Cu1's d orbitals hold 9.33 electrons, and dxy + dx²−y² − (dxz + dyz)/2 − dz² is −0.51, with z along the axis of Vzz; Cu2's d orbitals hold 9.26 electrons, and dxy + dx²−y² − (dxz + dyz)/2 − dz² is −0.63, with z along the axis of Vzz; Cu3's d orbitals hold 9.32 electrons, and dxy + dx²−y² − (dxz + dyz)/2 − dz² is −0.53, with z along the axis of Vzz. These counts move charge from anions to cations, so they compare only between sites with like neighbours, and to about 0.03 electron. A positive imbalance makes Vzz more positive, but uneven p orbitals, which aren't counted, often outweigh it.", "Where the asymmetry is near 1, Vzz's sign and axis say little.", "The remaining notes are on the crystal's structure and ground state.", "Without a U, the gap in r²SCAN of a compound with moments on an open d shell can be several times too narrow."]}, "run_times": {"this_property": ["r²SCAN single point with electric field gradients (34 atoms, 112 k-points, spin-polarised): 33 s on 16 vCPUs (AMD EPYC).", "r²SCAN single point (34 atoms, 112 k-points, spin-polarised): 47 s on 16 vCPUs (AMD EPYC).", "Together these used 21 vCPU-minutes."]}}